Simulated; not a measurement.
{"property": "migration barrier of a dopant or an impurity", "host": "SnO", "host_structure": "tetragonal", "guest": "Pd", "defect": "interstitial Pd", "charge": 0, "unpaired_electrons": 0, "choice_of_charge": "A rough first look in r²SCAN tried the charges +2, +1 and 0. This one was taken as the lowest of those over part of the gap. It needn't be the stable one at a given Fermi level.", "definition": "The highest point of the lowest path that was found on which the guest can travel without end in at least one direction, counted from the defect's lowest form (a form is a relaxed local minimum), at a fixed charge and spin. As for diffusion in equilibrium, the path needn't pass through that form, though a guest that starts there has to get out of it first. The guest may take a host atom's site while that atom stays beside it (within 3.3 Å for the lowest form, unless the path has a lower one, and about 4.7 Å on the way, or 0.3 Å more in the larger cell). It leaves out the energy to form the defect, and any trapping at others.", "method": "Plane-wave PAW DFT in our DFT code, on the host's r²SCAN lattice, with the supercell fixed and all atoms free. Forms were relaxed from many starts and joined by climbing-image elastic bands, in r²SCAN at 420 eV, in 64 sites with one mean-value k-point. The search then went on from its low forms and hops in 216 sites with one mean-value k-point. In all it took 69 relaxations and 38 bands in r²SCAN. r²SCAN's barrier is from single points on the deciding structures, at 520 eV with 2×2×2 k-points. HSE06's adds to each of those the change from r²SCAN to HSE06 in the 64-site cell, where both relaxed the forms and the bands. HSE06 had no search of its own. The barrier has no spin polarisation. Single points at 420 eV, with the searches' k-points, then tested the lowest form and the highest saddle against r²SCAN's triplet and, if that lay under 2.5 eV above, against a start with opposite spins. Warnings about magnetism can come from those. There is no zero-point, thermal, spin–orbit or added dispersion term.", "known_errors": "Against measured barriers of interstitials, r²SCAN missed 13 in covalent semiconductors, mostly silicon, by 0.11 eV on average (at worst 0.75 too low); 5 of H, Li and He in TiO₂, SnO₂ and In₂O₃ by 0.42 eV on average (at worst 1.15 too low); and 10 loosely measured ones, most in nitrides, by 0.43 eV on average (at worst 1.15 too low). HSE06 did about as well. None was of a halogen or in HfO₂, ZrO₂ or Al₂O₃, and a measured barrier can include trapping or be along a harder direction. The search can miss a lower form or path. A second one, with other random starts and twice the effort, moved 3 of 97 barriers by over 0.1 eV. VASP, on the same structures, came within 0.02 eV of 18 r²SCAN barriers of closed-shell defects in hosts with a gap, on average, and 0.11 at worst.", "migration_barrier_eV": {"r2SCAN": 0.59, "HSE06": 0.63}, "r2SCAN_barrier_is_for_travel": "within the (0 0 1) plane", "directions": {"about": "These are r²SCAN's as relaxed, and those by extent count from form A. Directions and planes are in the conventional cell, and stand for their equivalents, which together may span more dimensions than one path does. All but the lowest had a lighter search, and so are upper bounds.", "r2SCAN_barriers_by_extent_of_travel_eV": {"within the (0 0 1) plane": 0.58, "in all three dimensions": 2.45}}, "path": {"about": "Structures and energies here are r²SCAN's as relaxed, before the final single points, and energies count from form A. A letter stands for all of a form's copies by symmetry, and a hop may be taken either way. Up to five of the lowest forms are listed, with those on the path. Other atoms than those named may lie well off their sites.", "forms": {"A": {"r2SCAN_energy_eV": 0.0, "is": "Pd between the sites. Nearest to the guest are 4 Sn at 2.52 Å and 2 O at 3.08 Å."}, "B": {"r2SCAN_energy_eV": 0.42, "is": "Pd between the sites. Nearest to the guest are 1 Sn at 2.44 Å, 4 O at 2.80 Å and 4 Sn at 2.80 Å."}}, "hops": [{"hop": 1, "between": ["B", "A"], "largest_moves": "Pd by 2.0 Å", "r2SCAN_energies_along_it_eV": [0.42, 0.48, 0.58, 0.35, 0.09, 0.0], "is_the_highest": true}], "a_sequence_of_hops_that_repeats": [1, 1], "at_the_highest_saddle": "Nearest to the guest are 1 O at 2.33 Å and 3 Sn at 2.43 to 2.64 Å."}, "r2SCAN_as_relaxed_by_sites_in_the_supercell_eV": {"64": 0.47, "216": 0.58, "64, for the larger cell's form and saddle": 0.47}, "structures": {"about": "The cells are the host's r²SCAN ones. The atoms are those within 4.5 Å of the guest, in Å from it, as r²SCAN relaxed them. The saddle needn't lie beside the lowest form.", "space_group": "P4/nmm (129)", "conventional_cell_ang": [[3.808, 0.0, 0.0], [0.0, 3.808, 0.0], [0.0, 0.0, 4.94]], "supercell_ang": [[-11.423, 11.423, 0.0], [-11.423, -11.423, 0.0], [11.423, 0.0, 14.819]], "lowest_form": ["Pd 0.00 0.00 0.00", "Sn 1.83 0.01 -1.73", "Sn -1.83 0.01 -1.73", "Sn 0.00 1.83 1.73", "Sn 0.00 -1.83 1.73", "O 0.00 0.00 3.08", "O 0.00 0.01 -3.08", "O 1.90 -1.92 -2.76", "O -1.90 -1.92 -2.76", "O -1.93 -1.90 2.76", "O -1.93 1.90 2.76", "O 1.93 -1.90 2.76", "O 1.93 1.90 2.76", "O -1.90 1.93 -2.76", "O 1.90 1.94 -2.75", "Sn 0.00 -1.99 -3.93", "Sn 1.99 0.00 3.94", "Sn -1.99 0.00 3.94", "Sn 0.00 2.00 -3.93", "Sn -1.88 -3.73 -1.44", "Sn 1.88 -3.73 -1.44", "Sn 3.74 -1.88 1.44", "Sn -3.74 -1.88 1.44", "Sn 3.74 1.88 1.44", "Sn -3.74 1.88 1.44", "Sn -1.88 3.75 -1.44", "Sn 1.88 3.75 -1.44"], "highest_saddle": ["Pd 0.00 0.00 0.00", "O -0.21 1.03 2.08", "Sn -0.03 -0.86 -2.28", "Sn 2.20 1.08 0.90", "Sn -2.20 1.08 0.99", "O 1.96 -0.72 2.16", "O -2.10 -0.85 2.16", "Sn 1.83 -2.58 0.87", "Sn -0.06 -0.77 3.24", "O -0.02 -2.62 2.06", "Sn -0.04 2.79 -1.91", "Sn -1.92 -2.64 0.88", "O -0.05 1.02 -3.34", "O 1.91 -0.86 -3.21", "O -1.98 -0.88 -3.21", "O 1.92 2.84 2.09", "O -2.05 2.97 2.11", "O -0.02 -2.75 -3.19", "Sn -0.05 2.89 3.19", "Sn 3.77 -0.88 -1.93", "Sn -3.82 -0.89 -1.91"]}, "warnings_in_any_run_including_those_set_aside": {"cutoff_below_recommended": "The cutoff of 420 eV is below the recommended 500 eV.", "lost_moment": "An atom or the cell lost its initial magnetic moment.", "neb_end_point": "The last end point has a residual force of 0.163 eV/Å, so the barrier from this end point is underestimated.", "neb_electronic_states": "The barrier may be based on energies from two different electronic states.", "barrier_in_doubt": "The path is highest at an end point, so it has no barrier, to the accuracy of force_tolerance.", "no_starting_moments": "The calculation may have missed a lower-energy magnetic state."}, "run_times": ["a first look at one charge, with several r²SCAN relaxations side by side, in our DFT code (65 atoms): 279 s on 16 vCPUs (AMD EPYC).", "a stretch of the search, which is many r²SCAN relaxations and elastic bands, in our DFT code, 3 runs (65 to 217 atoms): 1,394 to 6,856 s each on 16 vCPUs (AMD EPYC).", "r²SCAN single point, in our DFT code, 2 runs (65 atoms): 19 to 21 s each on 16 vCPUs (AMD EPYC).", "r²SCAN single point, at the higher cutoff and on the finer mesh, in our DFT code, 2 runs (217 atoms): 396 to 445 s each on 16 vCPUs (AMD EPYC).", "relaxations in r²SCAN and then in HSE06, in our DFT code (65 atoms): 77 s on 16 vCPUs (AMD EPYC).", "elastic bands in r²SCAN and then in HSE06, with their ends' relaxations, in our DFT code (65 atoms): 423 s on 16 vCPUs (AMD EPYC).", "HSE06 single point, in our DFT code (65 atoms): 62 s on 16 vCPUs (AMD EPYC).", "r²SCAN single points that test a closed shell against spin-polarised states, in our DFT code (217 atoms): 654 s on 16 vCPUs (AMD EPYC).", "r²SCAN and HSE06 single points that test a closed shell against spin-polarised states, in our DFT code, 2 runs (65 atoms): 315 to 377 s each on 16 vCPUs (AMD EPYC)."]}